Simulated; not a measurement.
{"formula": "K3Mn2O8", "space_group": "R-3m", "property": "electric field gradients and quadrupole couplings", "method": {"name": "r²SCAN+U (U = 1.7 eV on Mn)", "program": "dft", "known_error": "In our tests on 74 crystals, none a known magnet or with a U, 83 quadrupole couplings lay typically 10% from the measured ones, but small ones can be far off, and in four salts with nearly degenerate d orbitals Fe's Mössbauer splittings were mostly 1.6 to 3 times too large."}, "notes": ["The gradients are for atoms at rest. Vzz is the tensor's principal value of largest size. A coupling is the size of eQVzz/h, for the isotope's tabulated quadrupole moment Q (Stone, IAEA, INDC(NDS)-0833, 2021). A site's number counts its element's sites in the structure's order.", "The remaining notes are on the crystal's structure and ground state.", "r²SCAN+U can choose the wrong magnetic order, or give one to a crystal that really has none."], "caution": "The crystal's structure or ground state is in some doubt; see the notes after the results.", "structure": {"cell": {"a": 5.724, "c": 21.168}, "sites": [["K", "3a", 0, 0, 0], ["K", "6c", 0, 0, 0.2036], ["Mn", "6c", 0, 0, 0.4077], ["O", "6c", 0, 0, 0.3316], ["O", "18h", 0.1536, 0.8464, 0.5663]], "relaxed_in": "r²SCAN+U (U = 1.7 eV on Mn)", "starting_structure": "a calculated one from the Materials Project"}, "values": {"sites": {"K1": {"Vzz_1e21_V_per_m2": -2.84, "asymmetry": 0.14, "isotope": "39K", "quadrupole_coupling_size_MHz": 4.15, "highest_NQR_line_MHz": 2.08}, "K2": {"Vzz_1e21_V_per_m2": -0.88, "asymmetry": 0.33, "isotope": "39K", "quadrupole_coupling_size_MHz": 1.28, "highest_NQR_line_MHz": 0.653}, "Mn": {"Vzz_1e21_V_per_m2": 5.35, "asymmetry": 0.11, "Vzz_axis": "at 56° to its shortest bond (to O)", "isotope": "55Mn", "quadrupole_coupling_size_MHz": 42.7, "highest_NQR_line_MHz": 12.8}, "O1": {"Vzz_1e21_V_per_m2": 5.36, "asymmetry": 0.7, "isotope": "17O", "quadrupole_coupling_size_MHz": 3.32, "highest_NQR_line_MHz": 0.923}, "O2": {"Vzz_1e21_V_per_m2": 5.77, "asymmetry": 0.37, "isotope": "17O", "quadrupole_coupling_size_MHz": 3.57, "highest_NQR_line_MHz": 1.04}}}, "ground_state": {"method": "r²SCAN+U", "program": "dft", "energy_above_hull_meV_per_atom": 41, "magnetic_order": "ferromagnetic", "kind_of_order_is_decided_in_this_method": false}, "notes_on_the_results": {"notes": ["By Löwdin's projections, Mn's d orbitals hold 5.16 electrons, and dxy + dx²−y² − (dxz + dyz)/2 − dz² is +0.18, with z along the axis of Vzz. These counts move charge from anions to cations, so they compare only between sites with like neighbours, and to about 0.03 electron. A positive imbalance makes Vzz more positive, but uneven p orbitals, which aren't counted, often outweigh it.", "At K1, K2, O1 and O2, a coarser mesh of k-points may change the gradient by up to a quarter, or by 0.04 × 10²¹ V/m² where it is small.", "The gradients are those of the magnetic state, whose order, uneven filling of the orbitals or slight distortion can give a site a gradient or an asymmetry that the structure's symmetry forbids. Where it makes a site's atoms differ, the largest is given. Vzz runs from +5.48 to +5.77 at O2. An NQR line leaves out the hyperfine field of that order, which would split it.", "The remaining notes are on the crystal's structure and ground state.", "The magnetic order is undecided, since the lowest states are too close to rank with confidence.", "In its magnetic order, a distortion strains the crystal by up to 0.2%, which is averaged out in the structure that is given.", "The electrons with a U may settle in several states, and this is the lowest that a search found in this cell.", "The crystal comes out as a metal with its U, which suits insulators: a U favours moments, and an order of charges or orbitals that would open a gap can be missed."]}, "run_times": {"this_property": ["r²SCAN+U single point with electric field gradients, 2 runs (13 atoms, spin-polarised): 32 s (486 k-points) and 59 s (968 k-points) on 16 vCPUs (AMD EPYC).", "r²SCAN+U single point (13 atoms, 480 k-points, spin-polarised): 43 s on 16 vCPUs (AMD EPYC).", "Together these used 36 vCPU-minutes."]}}